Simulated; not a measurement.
{"formula": "Na3Sn2ClF6", "space_group": "R-3c", "property": "phonon spectrum", "method": {"name": "harmonic phonons by finite displacements in r²SCAN", "program": "The DFT code for the forces and phonopy 4.13 for the interpolation, with our own scripts for the force constants and sums", "known_error": "In our tests of r²SCAN on insulators without moments, the highest optical frequency at Γ, without any longitudinal shift, was typically 1.3% from the measured one (91 crystals) and the entropy at 298 K 1.2% (62), with nine in ten within about 6 and 4%, but one soft polar mode was 30% too low."}, "notes": ["The force constants are from frozen waves at 4 distinct wavevectors, on a superlattice that is at least 11 Å across.", "The LO–TO splitting is from Born charges and ε∞ found by perturbation theory with r²SCAN.", "The optical frequencies at Γ are without the shift of the longitudinal modes.", "The sums over the modes are given whether or not the crystal survives to each temperature, and leave out anharmonicity and thermal expansion.", "An instability between the calculated wavevectors could be missed, as could a weak one to a uniform strain.", "The Debye temperature is that of a Debye spectrum with the same mean frequency, and can lie far from the usual one, which rests on the sound waves.", "The dispersion's lines are in the reciprocal axes of the conventional cell, and run from Γ up to the wave that doubles the primitive cell. A point with * is interpolated, which is least sure for the lowest branches, and can make a real mode imaginary. At ζ = 0 the longitudinal modes have their shift for that direction.", "Wavevectors q are in the reciprocal axes of the conventional cell.", "The values leave out spin–orbit coupling.", "The remaining notes are on the crystal's structure and ground state.", "The gap of a halide in r²SCAN is typically 25 to 35% too narrow, by our tests."], "values": {"has_imaginary_modes": false, "highest_frequency_cm-1": 509, "optical_frequencies_at_gamma_cm-1": [28, 28, 51, 60, 60, 61, 61, 68, 68, 72, 72, 102, 106, 118, 118, 121, 121, 125, 131, 137, 137, 137, 140, 140, 140, 165, 171, 171, 172, 172, 172, 187, 194, 196, 196, 196, 196, 197, 209, 224, 227, 227, 228, 228, 232, 253, 259, 259, 260, 260, 262, 262, 262, 262, 278, 280, 298, 391, 391, 393, 393, 406, 406, 408, 408, 440, 499, 503, 505], "highest_longitudinal_frequency_at_gamma_cm-1": 509, "frequencies_at_zone_boundary_cm-1": {"q = (0, 0, 3/2)": [19, 19, 19, 19, 34, 34, 61, 61, 61, 61, 70, 70, 70, 70, 104, 104, 120, 120, 120, 120, 130, 130, 137, 137, 138, 138, 138, 138, 169, 169, 172, 172, 172, 172, 192, 192, 196, 196, 196, 196, 209, 209, 228, 228, 228, 228, 233, 233, 260, 260, 260, 260, 262, 262, 262, 262, 279, 279, 299, 299, 392, 392, 392, 392, 407, 407, 407, 407, 500, 500, 508, 508], "q = (0, 1/2, 1)": [42, 44, 50, 54, 55, 58, 62, 62, 70, 71, 73, 75, 81, 84, 86, 92, 96, 104, 105, 108, 130, 134, 136, 138, 138, 143, 144, 147, 156, 156, 157, 161, 170, 173, 180, 184, 190, 190, 190, 199, 207, 210, 213, 215, 238, 238, 247, 247, 248, 249, 252, 253, 254, 255, 272, 273, 279, 280, 308, 309, 392, 394, 395, 402, 415, 421, 428, 447, 456, 457, 462, 472], "q = (1/2, 0, 1/2)": [45, 45, 49, 49, 56, 56, 63, 63, 72, 72, 75, 75, 79, 79, 91, 91, 101, 101, 105, 105, 133, 133, 138, 138, 139, 139, 144, 144, 156, 156, 160, 160, 171, 171, 182, 182, 190, 190, 194, 194, 209, 209, 215, 215, 238, 238, 247, 247, 248, 248, 253, 253, 254, 254, 272, 272, 280, 280, 309, 309, 393, 393, 398, 398, 418, 418, 436, 436, 459, 459, 467, 467]}, "dispersion_cm-1": {"(ζ, 0, 0)": {"ζ = 0": [0, 0, 0, 28, 28, 51, 60, 60, 61, 68, 68, 72, 72, 91, 102, 106, 118, 119, 121, 125, 129, 131, 137, 137, 137, 140, 140, 140, 165, 171, 171, 172, 172, 181, 187, 194, 196, 196, 196, 196, 197, 209, 224, 227, 228, 228, 232, 235, 253, 259, 259, 260, 260, 262, 262, 262, 278, 280, 281, 298, 391, 391, 393, 393, 406, 408, 408, 440, 454, 499, 503, 505], "ζ = 3/4*": [25, 28, 33, 37, 50, 52, 61, 66, 67, 72, 73, 74, 85, 87, 96, 96, 104, 113, 114, 117, 124, 130, 132, 137, 141, 142, 144, 146, 151, 156, 171, 171, 174, 175, 178, 178, 187, 189, 194, 197, 203, 209, 221, 227, 239, 240, 244, 245, 250, 253, 254, 254, 260, 264, 267, 267, 275, 280, 296, 298, 392, 393, 394, 397, 411, 412, 427, 429, 466, 468, 485, 488], "ζ = 3/2": [42, 44, 50, 54, 55, 58, 62, 62, 70, 71, 73, 75, 81, 84, 86, 92, 96, 104, 105, 108, 130, 134, 136, 138, 138, 143, 144, 147, 156, 156, 157, 161, 170, 173, 180, 184, 190, 190, 190, 199, 207, 210, 213, 215, 238, 238, 247, 247, 248, 249, 252, 253, 254, 255, 272, 273, 279, 280, 308, 309, 392, 394, 395, 402, 415, 421, 428, 447, 456, 457, 462, 472]}, "(ζ, ζ, 0)": {"ζ = 0": [0, 0, 0, 28, 28, 51, 60, 60, 61, 68, 68, 72, 72, 91, 102, 106, 118, 119, 121, 125, 129, 131, 137, 137, 137, 140, 140, 140, 165, 171, 171, 172, 172, 181, 187, 194, 196, 196, 196, 196, 197, 209, 224, 227, 228, 228, 232, 235, 253, 259, 259, 260, 260, 262, 262, 262, 278, 280, 281, 298, 391, 391, 393, 393, 406, 408, 408, 440, 454, 499, 503, 505], "ζ = 1/3*": [43, 44, 52, 52, 60, 61, 67, 68, 73, 74, 75, 77, 80, 81, 85, 85, 98, 98, 108, 109, 116, 117, 119, 120, 142, 142, 146, 146, 160, 160, 169, 169, 181, 181, 189, 190, 190, 190, 204, 204, 211, 211, 211, 211, 227, 227, 228, 228, 250, 250, 251, 251, 257, 257, 269, 269, 300, 300, 301, 301, 394, 394, 403, 404, 409, 410, 445, 446, 455, 455, 462, 462], "ζ = 1/2": [42, 44, 50, 54, 55, 58, 62, 62, 70, 71, 73, 75, 81, 84, 86, 92, 96, 104, 105, 108, 130, 134, 136, 138, 138, 143, 144, 147, 156, 156, 157, 161, 170, 173, 180, 184, 190, 190, 190, 199, 207, 210, 213, 215, 238, 238, 247, 247, 248, 249, 252, 253, 254, 255, 272, 273, 279, 280, 308, 309, 392, 394, 395, 402, 415, 421, 428, 447, 456, 457, 462, 472]}, "(0, 0, ζ)": {"ζ = 0": [0, 0, 0, 28, 28, 51, 60, 60, 61, 61, 68, 68, 72, 72, 102, 106, 118, 118, 121, 121, 125, 131, 137, 137, 137, 140, 140, 143, 165, 171, 171, 172, 172, 172, 187, 196, 196, 196, 196, 197, 209, 210, 227, 227, 228, 228, 232, 235, 259, 259, 260, 260, 262, 262, 262, 262, 278, 280, 298, 299, 391, 391, 393, 393, 406, 406, 408, 408, 499, 503, 505, 509], "ζ = 3/4*": [10, 10, 18, 25, 25, 46, 61, 61, 61, 61, 69, 69, 71, 71, 103, 105, 119, 119, 121, 121, 127, 131, 137, 137, 137, 140, 140, 141, 166, 171, 171, 171, 172, 172, 189, 196, 196, 196, 196, 196, 209, 210, 227, 227, 228, 228, 232, 234, 259, 259, 260, 260, 262, 262, 262, 262, 278, 279, 298, 299, 391, 391, 393, 393, 406, 406, 408, 408, 499, 502, 506, 509], "ζ = 3/2": [19, 19, 19, 19, 34, 34, 61, 61, 61, 61, 70, 70, 70, 70, 104, 104, 120, 120, 120, 120, 130, 130, 137, 137, 138, 138, 138, 138, 169, 169, 172, 172, 172, 172, 192, 192, 196, 196, 196, 196, 209, 209, 228, 228, 228, 228, 233, 233, 260, 260, 260, 260, 262, 262, 262, 262, 279, 279, 299, 299, 392, 392, 392, 392, 407, 407, 407, 407, 500, 500, 508, 508]}}, "density_of_states": {"bin_width_cm-1": 40, "percent_of_modes": [3, 14, 11, 13, 14, 9, 14, 5, 0, 5, 6, 5, 1]}, "mean_frequency_cm-1": 207, "mean_frequency_by_element_cm-1": {"Na": 194, "Sn": 121, "Cl": 102, "F": 259}, "debye_temperature_of_the_mean_frequency_K": 396, "widest_gap_cm-1": 82, "branch_groups": [{"branches": 60, "range_cm-1": [0, 309], "kinetic_energy_percent": {"F": 42, "Na": 30, "Sn": 18}}, {"branches": 12, "range_cm-1": [391, 509], "kinetic_energy_percent": {"F": 90}}], "zero_point_energy_meV_per_atom": 38.4, "vibrational_free_energy_meV_per_atom": {"50 K": 38, "100 K": 34, "200 K": 16, "298 K": -12, "600 K": -139, "1000 K": -365}, "vibrational_entropy_J_per_K_mol_atoms": {"50 K": 4.0, "100 K": 11.0, "200 K": 22.9, "298 K": 31.4, "600 K": 47.9, "1000 K": 60.5}, "isochoric_heat_capacity_J_per_K_mol_atoms": {"50 K": 6.7, "100 K": 13.7, "200 K": 20.2, "298 K": 22.5, "600 K": 24.3, "1000 K": 24.7}, "isochoric_specific_heat_at_298_K_J_per_g_K": 0.592, "mean_on_site_force_constant_N_per_m": {"Na": 56, "Sn": 195, "Cl": 27, "F": 93}, "rms_displacement_along_one_axis_at_298_K_Å": {"Na": 0.144, "Sn": 0.137, "Cl": 0.195, "F": 0.151}, "rms_displacement_along_one_axis_at_0_K_Å": {"Na": 0.068, "Sn": 0.045, "Cl": 0.076, "F": 0.07}, "rms_displacement_by_axis_at_298_K_Å": {"Na": {"c": 0.159, "perpendicular to c": 0.136}, "Sn": {"c": 0.129, "perpendicular to c": 0.141}, "Cl": {"c": 0.149, "perpendicular to c": 0.215}, "F": {"c": 0.165, "perpendicular to c": 0.144}}}, "structure": {"cell": {"a": 5.722, "c": 42.993}, "sites": [["Na", "6b", 0, 0, 0], ["Na", "12c", 0, 0, 0.1844], ["Sn", "12c", 0, 0, 0.1081], ["Cl", "6a", 0, 0, 0.25], ["F", "36f", 0.0434, 0.418, 0.3069]], "relaxed_in": "r²SCAN", "starting_structure": "a calculated one from the Materials Cloud three-dimensional crystals database, as copied in the data set Massive Atomic Diversity"}, "ground_state": {"method": "r²SCAN", "program": "dft", "energy_above_hull_meV_per_atom": 0, "magnetic_order": "none"}, "notes_on_the_results": {"notes": ["The zone's boundary is listed only where a wave doubles the cell. The softest mode there has 54% of its kinetic energy on Sn, 26% on F and 15% on Na, and moves the atoms mostly perpendicular to c."]}, "run_times": {"this_property": ["r²SCAN single point (24 atoms, 32 k-points): 16 s on 4 vCPUs (AMD EPYC).", "r²SCAN single point, 58 runs: from 7 s (24 atoms, 32 k-points) to 28 s (48 atoms, 16 k-points) on 16 vCPUs (AMD EPYC), summing to 18 min.", "r²SCAN DFPT permittivity and Born charges with their ground state (24 atoms, 32 k-points, further k-points of its own for the field's response): 22 s on 16 vCPUs (AMD EPYC).", "phonopy, phonon spectrum and thermal properties from given force constants (24 atoms): 8 s on 4 vCPUs (AMD EPYC).", "phonopy, phonon density of states from given force constants (24 atoms): 5 s on 4 vCPUs (AMD EPYC).", "phonopy, phonon dispersion from given force constants (24 atoms): 2 s on 4 vCPUs (AMD EPYC).", "Together these used 5.1 vCPU-hours."]}}